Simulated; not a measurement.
{"formula": "MgMoO4", "space_group": "C2/m", "property": "relaxed structure and ground state", "method": {"name": "optB88-vdW", "program": "VASP 6.6.1", "in_general": "The crystal is relaxed with density functional theory in VASP, a plane-wave PAW code, using optB88-vdW, a nonlocal van der Waals functional, with spin. DFT starts from a learned potential's guess (PET-MAD or PET-OMat) where that lies near the starting structure, and from the starting structure too where the guess goes far. A few collinear magnetic orders are tried wherever a moment survives, and the relaxation keeps the starting symmetry unless such an order lowers it. All this is at 0 K, for perfectly ordered crystals, without zero-point energy, spin–orbit coupling or a Hubbard U. VASP gives the energies, forces and stresses, and our own optimiser moves the atoms and the cell, with the stress corrected for the finite cutoff."}, "structure": {"cell": {"a": 10.339, "b": 9.331, "c": 7.071, "beta": 106.97}, "sites": [["Mg", "4g", 0, 0.179, 0], ["Mg", "4i", 0.2013, 0, 0.3578], ["Mo", "4h", 0, 0.25, 0.5], ["Mo", "4i", 0.2704, 0, 0.9053], ["O", "4i", 0.1403, 0, 0.0388], ["O", "4i", 0.2003, 0, 0.6452], ["O", "8j", 0.0423, 0.1525, 0.3037], ["O", "8j", 0.134, 0.3435, 0.0272], ["O", "8j", 0.1422, 0.3557, 0.6095]], "relaxed_in": "optB88-vdW", "starting_structure": "a measured one from the Crystallography Open Database", "before_relaxation": {"space_group": "C2/m", "cell": {"a": 10.157, "b": 9.246, "c": 7.03, "beta": 105.9}, "sites": [["Mg", "4g", 0, 0.1766, 0], ["Mg", "4i", 0.1986, 0, 0.3593], ["Mo", "4h", 0, 0.2534, 0.5], ["Mo", "4i", 0.2712, 0, 0.9047], ["O", "4i", 0.1393, 0, 0.0383], ["O", "4i", 0.2003, 0, 0.6318], ["O", "8j", 0.0387, 0.1513, 0.3036], ["O", "8j", 0.1309, 0.3482, 0.0225], ["O", "8j", 0.1342, 0.3573, 0.6113]]}}, "values": {"volume_Å3_per_atom": 13.59, "density_g_per_cm3": 3.75, "formation_energy_eV_per_atom": -2.556, "band_gap_eV": 3.62, "least_direct_gap_eV": 3.64, "magnetic_order": "none"}, "measured": ["Measured at 293 K: a = 10.157 Å, b = 9.246 Å, c = 7.030 Å and β = 105.90° (Gemmi et al., Journal of Applied Crystallography, 2015; COD 2300504). The relaxed volume is 2.8% larger. In the measured cell, the relaxed fractional coordinates put every atom within 0.10 Å of its measured place."], "notes_on_the_results": {"notes": ["Relaxed MgMoO₄: space group C2/m, 24 atoms in the primitive cell, 13.59 Å³ per atom, 3.75 g/cm³", "Neighbours: Mg1 and Mg2 have 6 O at 2.04 to 2.18 Å [MgO₆ octahedron, angles 80 to 99°]. Mo1 and Mo2 have 4 O at 1.75 to 1.85 Å [MoO₄ tetrahedron, angles 105 to 120°]. O1 has 1 Mo at 1.85 Å and 3 Mg (1 at 2.16 and 2 at 2.18 Å). O2, O4 and O5 have 1 Mo at 1.75 to 1.77 Å and 1 Mg at 2.04 to 2.06 Å. O3 has 1 Mo at 1.82 Å and 2 Mg at 2.08 and 2.12 Å. The shortest Mg–Mg distance is 3.23 Å and Mg–Mo 3.46 Å.", "Formation energy: −2.556 eV per atom, from hcp Mg (space group P6_3/mmc), bcc Mo (space group Im-3m) and O₂ molecules.", "Magnetism: no moments survive from a start with parallel spins.", "Band gap (optB88-vdW): 3.62 eV, indirect, from the zone-boundary point k = (1, 0, 0) to Γ. The least direct gap is 3.64 eV, at Γ. Here k is in the reciprocal axes of the conventional cell."]}, "run_times": {"this_calculation": ["VASP, optB88-vdW single point, 2 runs (24 atoms): 79 s (18 k-points, spin-polarised, light settings) and 2.7 min (75 k-points) on 32 vCPUs (AMD EPYC).", "The learned potential PET-OMat, finite-difference Hessian to precondition DFT's relaxation (24 atoms): 11 s on 4 vCPUs (AMD EPYC).", "VASP, optB88-vdW relaxation (24 atoms, 18 k-points, 5 steps): 4.4 min on 32 vCPUs (AMD EPYC).", "VASP, optB88-vdW single point with band energies (24 atoms, 36 k-points, bands at 131 k-points): 8.8 min on 32 vCPUs (AMD EPYC).", "Together these used 9.2 vCPU-hours."]}}